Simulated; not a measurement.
{"formula": "RbRuBrCl6", "space_group": "P1", "property": "relaxed structure and formation energy", "method": {"name": "r²SCAN+rVV10", "program": "dft"}, "notes": ["The hull is built from a list of measured and predicted phases of these elements, in the same method. Most of those were relaxed by a learned potential and then loosely by DFT, which in a few left the potential's cell as it was.", "In our tests the cohesive energies of 22 transition metals missed by 0.4 eV per atom on average, and a compound carries its elements' errors in proportion.", "A label such as Cl1 counts that element's sites, in the structure's order.", "The formation energy is relative to bcc Rb, hcp Ru, solid Br₂ and Cl₂ molecules.", "Our list of phases has no other structure of this formula, so none was compared.", "Its gap is called direct or indirect in the zone of the magnetic cell, which is twice as large as the crystal's primitive cell and folds its bands.", "Without a U, the gap in r²SCAN+rVV10 of a compound with moments on an open d shell can be several times too narrow.", "The calculation leaves out spin–orbit coupling, which is strong on Ru, and can change or remove the moments, and with them the order and any gap.", "r²SCAN+rVV10 can choose the wrong magnetic order, or give one to a crystal that really has none."], "caution": "Some of these results are doubtful; see the notes after them.", "structure": {"cell": {"a": 6.88, "b": 6.951, "c": 6.731, "alpha": 68.05, "beta": 59.77, "gamma": 74.29}, "sites": [["Rb", "1a", 0, 0, 0], ["Ru", "1a", 0.3029, 0.3166, 0.1737], ["Br", "1a", 0.5485, 0.8231, 0.6122], ["Cl", "1a", 0.0086, 0.1231, 0.4734], ["Cl", "1a", 0.1104, 0.4587, 0.946], ["Cl", "1a", 0.1688, 0.5872, 0.338], ["Cl", "1a", 0.4799, 0.0363, 0.0226], ["Cl", "1a", 0.5107, 0.1947, 0.4059], ["Cl", "1a", 0.627, 0.4875, 0.8544]], "relaxed_in": "r²SCAN+rVV10", "before_relaxation": {"source": "a calculated one from the Alexandria database", "space_group": "P1", "cell": {"a": 7.122, "b": 7.204, "c": 7.336, "alpha": 65.53, "beta": 63.39, "gamma": 72.81}, "sites": [["Rb", "1a", 0, 0, 0], ["Ru", "1a", 0.2988, 0.3022, 0.2013], ["Br", "1a", 0.5287, 0.8178, 0.6571], ["Cl", "1a", 0.044, 0.098, 0.4746], ["Cl", "1a", 0.0952, 0.4523, 0.9905], ["Cl", "1a", 0.1616, 0.5599, 0.3531], ["Cl", "1a", 0.4645, 0.0426, 0.0487], ["Cl", "1a", 0.5297, 0.1695, 0.3988], ["Cl", "1a", 0.587, 0.4898, 0.9264]]}}, "values": {"formation_energy_eV_per_atom": -0.992, "energy_above_hull_meV_per_atom": 55, "cohesive_energy_eV_per_atom": 2.87, "band_gap_eV": 0.45, "gap_is_direct": true, "least_direct_gap_eV": 0.45, "density_g_per_cm3": 3.1, "volume_Å3_per_atom": 28.51, "magnetic_order": "antiferromagnetic", "kind_of_order_is_decided_in_this_method": true, "net_moment_μB_per_formula_unit": 0.0, "dimensions_of_bonding": 3, "is_polar": true, "nearest_neighbours_Å": {"Ru–Cl": 2.28, "Br–Cl": 2.4, "Rb–Cl": 3.28}, "neighbours": {"Rb": "10 Cl at 3.28 to 3.81 Å and 2 Br at 3.54 and 3.68 Å", "Ru": "6 Cl at 2.28 to 2.41 Å [RuCl₆ octahedron, angles 84 to 95°]", "Br": "2 Cl at 2.40 and 2.45 Å (166° apart) and 2 Rb at 3.54 and 3.68 Å", "Cl1 and Cl4": "1 Ru at 2.29 to 2.31 Å and 2 Rb at 3.29 to 3.63 Å", "Cl2": "1 Ru at 2.30 Å and 2 Rb at 3.32 and 3.75 Å", "Cl3": "1 Ru at 2.28 Å and 1 Rb at 3.28 Å", "Cl5": "1 Ru at 2.41 Å, 1 Br at 2.45 Å (Ru–Cl–Br 120°) and 2 Rb at 3.42 and 3.81 Å", "Cl6": "1 Ru at 2.39 Å, 1 Br at 2.40 Å (Ru–Cl–Br 115°) and 1 Rb at 3.79 Å"}, "lowest_mixture_of_other_formulas": [{"formula": "RbRuCl6", "space_group": "C2/c", "share_of_atoms": 0.889, "formation_energy_eV_per_atom": -1.177, "structure_is_from": "our own calculations"}, {"formula": "Br2", "share_of_atoms": 0.111}], "energy_above_that_mixture_meV_per_atom": 55}, "notes_on_the_results": {"notes": ["DFT reaches this structure both by itself and after a learned potential has taken the relaxation's first steps. No distortion of lower symmetry was looked for, except any that an order of spins or orbitals brings, so the crystal may be unstable against one.", "The crystal's relaxation moved far from the starting structure."], "on_the_method": {"known_error": "On compounds with a large volume per atom in our tests, it missed measured formation enthalpies by 0.06 eV per atom and volumes by 1.7% on average. Its competing phases and elements may have used any of our builds. Put on one zero, their energies agreed within 0.13 meV per atom in nine of ten, but about one magnetic run in fifty ended in another state."}}, "run_times": {"relaxation_and_ground_state": ["The learned potential PET-MAD, first guess at the structure, which DFT may not use (9 atoms): 12 s on 4 vCPUs (AMD EPYC).", "r²SCAN+rVV10 single point, 19 runs (spin-polarised): from 9 s (18 atoms, 30 k-points, light settings) to 48 s (18 atoms, 90 k-points) on 16 vCPUs (Intel Xeon), summing to 6.8 min.", "r²SCAN+rVV10 single point, 2 runs (9 atoms): 25 s (60 k-points, light settings) and 38 s (36 k-points, spin-polarised) on 4 vCPUs (Intel Xeon).", "r²SCAN+rVV10 relaxation, 3 runs (9 atoms, spin-polarised): from 8 s (48 k-points, 2 steps) to 42 s (80 k-points, 9 steps) on 16 vCPUs, summing to 82 s.", "r²SCAN+rVV10 single point with band energies, 2 runs (18 atoms, 90 k-points, spin-polarised): 46 s (bands at 46 k-points) and 1.7 min (bands at 150 k-points) on 16 vCPUs (Intel Xeon).", "Together these used 2.9 vCPU-hours."]}}